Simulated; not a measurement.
{"material": "amorphous Zn₀.₆Si₀.₄O₁.₄ on 4H-SiC", "family": "amorphous insulators on GaN and silicon carbide", "design": {"channel": "4H-SiC", "host": "Zn", "guest": "Si", "share": 0.4, "nitrogen": 0}, "what": "one cell of amorphous Zn₀.₆Si₀.₄O₁.₄", "formula": "Zn32O74Si21", "method": "Quenched from the melt with the learned potential PET-MAD, which also gave the vibrations, and relaxed with its cell in r²SCAN (our DFT code). The gap with vibrations is from one snapshot, so its difference from the gap at rest is noisy. A gap is at Γ. It passes over one filled level for every 20 anions, and up to as many empty ones that are spread over fewer than ten atoms. The optical permittivity is from r²SCAN in VASP.", "check_against_measurements": {"summary": "Barriers for holes were compared with 18 photoemission values from three groups, mostly of simple oxides on GaN. A change of insulator within one group's values was 0.63 eV off, against 1.03 eV for predicting no change, but among the metal oxides alone it was hardly better than predicting no change. Barriers for electrons failed the same check (1.6 eV off, no better than no change), and oxynitrides, the interface's own dipole and the other properties are unchecked.", "properties": {"barrier for holes": {"bar": "missed, with an error in a change of 0.63 eV, where 0.5 was allowed and predicting no change gives 1.03", "least_change_taken_as_resolved": "0.65 eV"}}, "failed": {"barrier for electrons": "an error in a change of 1.63 eV, against a bar of 0.50 and 1.60 for predicting no change"}}, "known_limit": "Against 12 measured cases on GaN and SiC, ten of this method's conduction edges were within about 0.8 eV, as often high as low. MgO's was about 3 eV too low, and that of an oxide of Al and Ti 1.5 eV too high. So a change in the barrier for electrons between insulators was no better than predicting none.", "caveats": ["By our own rule, a cell is partly crystallised if its cations' strongest Bragg peak is over half a perfect crystal's. Glassy ones have 0.15 to 0.4 of it, and some lie between.", "The hybrid's gaps of these glasses can miss those of real films by about 2 eV either way. Silica's is 9.9 eV against a measured 8.9 (Afanas'ev and Stesmans, 2000), and MgO's barriers on GaN are 2.3 eV for holes and 0.1 for electrons, against a measured 1.2 and 2.8 (Supardan and colleagues, 2019)."], "quench_ps": 14.7, "partly_crystallised": false, "density_g_cm3": 3.692, "optical_permittivity_zz": 2.761, "gap_ev": {"r2scan": 3.106, "hse06": 4.364, "dielectric_dependent_pbe0": 6.261, "dielectric_dependent_pbe0_with_vibrations": 6.084}, "cations": {"Si": {"anions_around": 4.0, "median_bond_angstrom": 1.628}, "Zn": {"anions_around": 3.906, "median_bond_angstrom": 1.976}}, "largest_force_left_ev_angstrom": 0.057, "structure_from_learned_potential": {"lattice_angstrom": [[12.054, 0.0, 0.0], [0.0, 12.054, 0.0], [0.0, 0.0, 12.054]], "sites_fractional": [["O", 0.3707, 0.7233, 0.0817], ["Zn", 0.2567, 0.5493, 0.8729], ["O", 0.2071, 0.5881, 0.0138], ["Zn", 0.8121, 0.9938, 0.4897], ["O", 0.8862, 0.0486, 0.9843], ["O", 0.0334, 0.701, 0.8845], ["O", 0.3227, 0.0416, 0.6778], ["O", 0.3764, 0.9926, 0.4631], ["Si", 0.608, 0.7174, 0.5369], ["Si", 0.5715, 0.9409, 0.8838], ["O", 0.1052, 0.7775, 0.7049], ["O", 0.4423, 0.1165, 0.12], ["O", 0.7852, 0.5625, 0.289], ["O", 0.5751, 0.497, 0.2751], ["Zn", 0.2124, 0.1562, 0.632], ["O", 0.1167, 0.8328, 0.4383], ["Zn", 0.7171, 0.3131, 0.1278], ["O", 0.9027, 0.8445, 0.0505], ["Si", 0.3055, 0.9631, 0.5727], ["Zn", 0.7327, 0.7475, 0.7639], ["Si", 0.6673, 0.5439, 0.3576], ["Zn", 0.6911, 0.1255, 0.2752], ["Zn", 0.3181, 0.4121, 0.2773], ["Zn", 0.9358, 0.3357, 0.2771], ["Si", 0.4694, 0.2393, 0.1684], ["Si", 0.0731, 0.9566, 0.4704], ["O", 0.5981, 0.8569, 0.7787], ["Si", 0.9737, 0.3584, 0.5466], ["Zn", 0.7731, 0.1509, 0.668], ["Si", 0.4603, 0.3979, 0.954], ["O", 0.0538, 0.0272, 0.3577], ["O", 0.2897, 0.2325, 0.5048], ["O", 0.4975, 0.6811, 0.6045], ["O", 0.9284, 0.3145, 0.43], ["Si", 0.0159, 0.2172, 0.7481], ["O", 0.7454, 0.6816, 0.9074], ["O", 0.7223, 0.7847, 0.1728], ["O", 0.5372, 0.3397, 0.8607], ["O", 0.3471, 0.5383, 0.1832], ["Si", 0.3843, 0.8306, 0.9996], ["Zn", 0.5041, 0.5346, 0.1468], ["O", 0.8794, 0.4136, 0.6228], ["O", 0.1753, 0.679, 0.2033], ["O", 0.9673, 0.3179, 0.8254], ["Zn", 0.387, 0.7496, 0.7193], ["Zn", 0.5167, 0.9404, 0.3999], ["Zn", 0.9179, 0.9857, 0.2706], ["Zn", 0.0654, 0.7477, 0.3151], ["O", 0.5995, 0.8516, 0.5094], ["Zn", 0.7546, 0.517, 0.6062], ["O", 0.7078, 0.2552, 0.7593], ["O", 0.956, 0.4577, 0.1809], ["O", 0.5196, 0.8605, 0.9875], ["O", 0.4897, 0.9324, 0.2345], ["O", 0.8904, 0.8123, 0.7569], ["O", 0.7141, 0.6807, 0.6155], ["O", 0.7678, 0.9946, 0.6394], ["O", 0.5957, 0.243, 0.2066], ["Zn", 0.9952, 0.467, 0.7539], ["Zn", 0.6161, 0.9434, 0.6442], ["O", 0.7541, 0.4686, 0.091], ["Zn", 0.0859, 0.5447, 0.2152], ["Si", 0.9787, 0.9581, 0.0207], ["Zn", 0.246, 0.3225, 0.8037], ["O", 0.7109, 0.036, 0.1313], ["O", 0.3115, 0.8334, 0.6042], ["O", 0.6249, 0.6577, 0.4168], ["O", 0.0273, 0.2548, 0.616], ["Si", 0.8523, 0.7787, 0.1618], ["O", 0.0218, 0.0031, 0.1421], ["O", 0.7489, 0.2099, 0.0014], ["O", 0.9292, 0.8165, 0.2643], ["O", 0.1591, 0.4569, 0.7639], ["O", 0.0308, 0.5999, 0.3691], ["O", 0.3223, 0.8108, 0.8813], ["Zn", 0.2415, 0.5185, 0.6409], ["O", 0.689, 0.9958, 0.9228], ["O", 0.7978, 0.2645, 0.2611], ["O", 0.3675, 0.4375, 0.5697], ["Zn", 0.9174, 0.9595, 0.7062], ["Si", 0.756, 0.0744, 0.0108], ["O", 0.9464, 0.6068, 0.7052], ["O", 0.6142, 0.455, 0.6862], ["Si", 0.392, 0.0033, 0.1711], ["O", 0.8871, 0.6497, 0.1201], ["O", 0.7132, 0.1995, 0.5161], ["O", 0.5586, 0.1028, 0.3943], ["O", 0.5227, 0.5151, 0.9901], ["Zn", 0.3551, 0.1407, 0.3848], ["Si", 0.8399, 0.5319, 0.1715], ["Si", 0.1239, 0.5281, 0.4333], ["O", 0.0725, 0.936, 0.9329], ["Zn", 0.4747, 0.5304, 0.6574], ["O", 0.3819, 0.269, 0.2696], ["Si", 0.9927, 0.7205, 0.7548], ["Si", 0.2731, 0.6343, 0.1185], ["Si", 0.5821, 0.1652, 0.5127], ["O", 0.3686, 0.2641, 0.7034], ["O", 0.3463, 0.5976, 0.7471], ["O", 0.1463, 0.1943, 0.7762], ["Zn", 0.8229, 0.2898, 0.8851], ["Si", 0.3828, 0.3049, 0.5741], ["O", 0.1756, 0.0085, 0.5433], ["O", 0.3356, 0.4054, 0.9087], ["Zn", 0.6839, 0.5483, 0.9581], ["O", 0.7395, 0.4316, 0.8636], ["O", 0.4542, 0.3304, 0.0712], ["O", 0.2065, 0.6044, 0.5078], ["Zn", 0.6232, 0.8995, 0.1483], ["O", 0.7857, 0.0153, 0.3434], ["Si", 0.6467, 0.371, 0.7863], ["Zn", 0.1488, 0.0194, 0.2275], ["O", 0.9631, 0.9582, 0.5449], ["O", 0.7026, 0.4588, 0.4565], ["Zn", 0.1767, 0.7503, 0.5649], ["Zn", 0.8916, 0.7059, 0.9495], ["O", 0.0772, 0.4424, 0.5265], ["O", 0.1765, 0.4541, 0.3306], ["Zn", 0.4453, 0.1239, 0.7426], ["Zn", 0.7598, 0.3156, 0.4162], ["Zn", 0.1583, 0.8194, 0.8707], ["O", 0.3325, 0.933, 0.0727], ["O", 0.4835, 0.034, 0.8603], ["O", 0.5535, 0.0891, 0.6198], ["O", 0.9276, 0.1163, 0.7479], ["O", 0.5034, 0.2749, 0.5211], ["O", 0.2953, 0.0425, 0.2575]]}, "structure_after_r2scan": {"lattice_angstrom": [[11.872, 0.062, 0.123], [0.062, 12.074, -0.007], [0.123, -0.007, 12.132]], "sites_fractional": [["O", 0.3714, 0.7279, 0.0822], ["Zn", 0.2499, 0.5488, 0.8758], ["O", 0.2075, 0.5917, 0.018], ["Zn", 0.8069, 0.9896, 0.4884], ["O", 0.8898, 0.0477, 0.9837], ["O", 0.034, 0.6977, 0.8817], ["O", 0.3209, 0.0437, 0.6762], ["O", 0.3751, 0.9907, 0.4622], ["Si", 0.6086, 0.7177, 0.5365], ["Si", 0.5728, 0.9431, 0.8828], ["O", 0.108, 0.7766, 0.7043], ["O", 0.4443, 0.1182, 0.1191], ["O", 0.7831, 0.5609, 0.2866], ["O", 0.571, 0.4938, 0.2791], ["Zn", 0.2103, 0.1592, 0.629], ["O", 0.1222, 0.8344, 0.4359], ["Zn", 0.7224, 0.3121, 0.1288], ["O", 0.9028, 0.8438, 0.0525], ["Si", 0.3043, 0.964, 0.5733], ["Zn", 0.7327, 0.7453, 0.7619], ["Si", 0.6653, 0.5407, 0.3584], ["Zn", 0.6913, 0.1243, 0.2725], ["Zn", 0.3241, 0.4164, 0.2794], ["Zn", 0.9415, 0.3354, 0.2784], ["Si", 0.4704, 0.2402, 0.1683], ["Si", 0.0728, 0.9566, 0.4693], ["O", 0.598, 0.8575, 0.779], ["Si", 0.9764, 0.356, 0.546], ["Zn", 0.771, 0.1494, 0.6658], ["Si", 0.4573, 0.3995, 0.9559], ["O", 0.0514, 0.0271, 0.3581], ["O", 0.2931, 0.2351, 0.5056], ["O", 0.4973, 0.6835, 0.6075], ["O", 0.9337, 0.3116, 0.43], ["Si", 0.0149, 0.2155, 0.7475], ["O", 0.7433, 0.6816, 0.9063], ["O", 0.7195, 0.7812, 0.173], ["O", 0.5348, 0.342, 0.8606], ["O", 0.3494, 0.5416, 0.1835], ["Si", 0.3845, 0.8343, 0.0005], ["Zn", 0.5092, 0.5298, 0.1472], ["O", 0.8789, 0.4118, 0.6218], ["O", 0.1754, 0.6821, 0.2067], ["O", 0.9636, 0.317, 0.8226], ["Zn", 0.3861, 0.7519, 0.7235], ["Zn", 0.5183, 0.9399, 0.3982], ["Zn", 0.9153, 0.9826, 0.2715], ["Zn", 0.0641, 0.7476, 0.3191], ["O", 0.6009, 0.8514, 0.5078], ["Zn", 0.7546, 0.5171, 0.6021], ["O", 0.7058, 0.2558, 0.756], ["O", 0.9598, 0.4575, 0.1826], ["O", 0.5217, 0.8645, 0.9877], ["O", 0.4898, 0.9343, 0.2341], ["O", 0.8902, 0.8121, 0.7585], ["O", 0.7164, 0.6809, 0.6127], ["O", 0.7642, 0.9936, 0.6389], ["O", 0.5982, 0.2429, 0.206], ["Zn", 0.9903, 0.4656, 0.752], ["Zn", 0.6107, 0.9419, 0.6435], ["O", 0.7566, 0.4673, 0.0896], ["Zn", 0.0876, 0.5468, 0.2181], ["Si", 0.9812, 0.9559, 0.0229], ["Zn", 0.2443, 0.3228, 0.8056], ["O", 0.7114, 0.0337, 0.1292], ["O", 0.3128, 0.8354, 0.6068], ["O", 0.6229, 0.6547, 0.4184], ["O", 0.0307, 0.253, 0.6157], ["Si", 0.852, 0.7762, 0.1627], ["O", 0.0215, 0.0009, 0.1435], ["O", 0.7475, 0.2085, 0.001], ["O", 0.927, 0.8135, 0.265], ["O", 0.1562, 0.4573, 0.7668], ["O", 0.0283, 0.6003, 0.3741], ["O", 0.3259, 0.8134, 0.8824], ["Zn", 0.2382, 0.5211, 0.6436], ["O", 0.6915, 0.9967, 0.9206], ["O", 0.8035, 0.2626, 0.2602], ["O", 0.3675, 0.4401, 0.5715], ["Zn", 0.9141, 0.9578, 0.7031], ["Si", 0.757, 0.0734, 0.0094], ["O", 0.9468, 0.6072, 0.7031], ["O", 0.614, 0.4581, 0.6866], ["Si", 0.3924, 0.0063, 0.1717], ["O", 0.8886, 0.6481, 0.1186], ["O", 0.7161, 0.1935, 0.5119], ["O", 0.5522, 0.1059, 0.394], ["O", 0.5204, 0.5162, 0.9904], ["Zn", 0.3614, 0.1416, 0.3858], ["Si", 0.8416, 0.5305, 0.17], ["Si", 0.1243, 0.5289, 0.4352], ["O", 0.0783, 0.9317, 0.9365], ["Zn", 0.4722, 0.5328, 0.6591], ["O", 0.3819, 0.2704, 0.27], ["Si", 0.9938, 0.7192, 0.7537], ["Si", 0.2749, 0.6377, 0.1203], ["Si", 0.582, 0.1648, 0.5114], ["O", 0.3691, 0.2667, 0.7035], ["O", 0.3415, 0.6002, 0.7496], ["O", 0.1463, 0.1937, 0.7768], ["Zn", 0.8187, 0.2864, 0.883], ["Si", 0.3844, 0.3079, 0.5751], ["O", 0.1721, 0.0095, 0.5445], ["O", 0.3302, 0.4043, 0.9141], ["Zn", 0.6844, 0.5474, 0.9564], ["O", 0.7392, 0.4307, 0.8611], ["O", 0.4561, 0.3324, 0.0727], ["O", 0.207, 0.6047, 0.5084], ["Zn", 0.6227, 0.898, 0.143], ["O", 0.7788, 0.0112, 0.3434], ["Si", 0.6452, 0.3727, 0.7844], ["Zn", 0.1482, 0.0212, 0.2276], ["O", 0.959, 0.9523, 0.5421], ["O", 0.7037, 0.4559, 0.4551], ["Zn", 0.1804, 0.7519, 0.5621], ["Zn", 0.89, 0.7077, 0.9496], ["O", 0.08, 0.4408, 0.5274], ["O", 0.1783, 0.4562, 0.3315], ["Zn", 0.4425, 0.1252, 0.7427], ["Zn", 0.7624, 0.312, 0.4151], ["Zn", 0.16, 0.8155, 0.8678], ["O", 0.332, 0.9373, 0.0741], ["O", 0.4838, 0.0369, 0.8593], ["O", 0.5508, 0.0888, 0.6172], ["O", 0.9267, 0.1145, 0.7451], ["O", 0.5086, 0.2787, 0.5234], ["O", 0.295, 0.0472, 0.2595]]}, "run_times": ["r²SCAN and HSE06 on the channel's crystal in our DFT code (8 atoms): 8 s on 16 vCPUs (Intel Xeon).", "melt, quench and vibrations of the glass with PET-MAD, 6 runs (127 atoms): 2,845 to 3,026 s each on 4 vCPUs (AMD EPYC).", "r²SCAN relaxation of the glass in our DFT code, 6 runs (127 atoms): 466 to 552 s each on 16 vCPUs (AMD EPYC, Intel Xeon).", "levels of the glass in our DFT code, once with HSE06 and twice with dielectric-dependent PBE0, 6 runs (127 atoms): 373 to 699 s each on 16 vCPUs (AMD EPYC).", "melt and quench of the insulator on the channel with PET-MAD, 10 runs (300 atoms): 920 to 1,855 s each on 16 vCPUs (AMD EPYC, Intel Xeon).", "r²SCAN relaxation of the stack in our DFT code, 10 runs (396 atoms): 322 to 882 s each on 16 vCPUs (Intel Xeon)."]}